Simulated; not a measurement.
{"material": "ScGa₃ on GaAs(001)", "family": "metallic compounds on III–V and II–VI semiconductors", "design": {"semiconductor": "GaAs", "face": "(001)", "contact": "ScGa3"}, "name": "ScGa₃ on GaAs(001)", "semiconductor": "GaAs", "semiconductor_face": "(001)", "contact": "ScGa3", "contact_structure": "relaxed from COD 1523115", "contact_space_group": "Pm-3m", "spin": "none, so any magnetic order is left out", "terminating_element": null, "segregated_element": null, "method": "Periodic cells of alternating semiconductor and contact, each with two interfaces and its own orientation of the contact, which takes the strain. The learned potential PET-MAD chose each cell's endings and arrangement. Our DFT code then relaxed all but the semiconductor's middle in r²SCAN (PAW, 480 eV). A barrier joins r²SCAN's Fermi level to the bulk's HSE06 band edges through the electrostatic potential in that middle, with spin–orbit coupling in the valence edge. It and the interface energy are means of the cell's two interfaces. The interface energy is against the bulk semiconductor and the strained contact, whose strain energy is the learned potential's, at the chemical potentials given, which are in the middle of any range that is left free, and against the pure element for any added atoms. That with no reservoir has each cell at the potentials that favour it least, of those that the two crystals allow. A relaxation has settled once its forces are under 0.12 eV/Å and the next step promises under 0.03 eV, or once they are under 0.35 eV/Å and two steps have gained under 0.03 eV.", "check_against_measurements": {"summary": "This method failed its comparison with measurements on such contacts. Against 47 published barriers of cleanly laid contacts on III–V crystals, nearly all pure metals and two on an antimony-covered face, it was 0.30 eV off (root mean square), and 0.19 eV too low on average. The difference between two contacts on one crystal was 0.22 eV off, which is worse than the 0.17 eV of predicting none, though the difference between two semiconductors under one metal did beat that. These compounds, the ordered alloys and interface energies are unchecked. So these values are this method's, and aren't known to be a real contact's.", "properties": {}}, "notes": ["arsenic's chemical potential is against its layers as r²SCAN relaxed them, which lie much further apart than in grey arsenic", "every interface is clean and at 0 K; the search lets the outer 3 to 4 Å of each crystal mix, which for a reactive metal can take up most or all of the contact, as that may be only 11 Å thick", "the search is short and can miss the lowest arrangement, and the barriers have no image lowering or band bending", "the k-mesh is shifted to leave out the zone's centre, so states at a band's very edge aren't sampled; a negative barrier means that the Fermi level lies in the band, and its size is rough", "VASP supplied the band edges' small steps from the k-mesh to the true extrema, and the spin–orbit shift"], "caution": "Some of these results are doubtful; see the notes after them.", "electron_barrier_eV": 0.15, "hole_barrier_eV": 1.08, "hse06_band_gap_eV": 1.23, "interface_energy_J_per_m2": 0.32, "interface_energy_with_no_reservoir_J_per_m2": 1.31, "values_are": "means over the cells", "cells_without_a_result": 0, "barrier_standard_error_eV": 0.15, "barrier_standard_error_is": "from these cells' scatter", "chemical_potentials_against_the_elements_eV": {"Ga": -0.35, "As": -0.56, "Sc": -1.04}, "cells": [{"contact_face": "(100)", "contact_strains_percent": [-1.5, -1.5], "area_angstrom2": 64.3, "formula": "As36Ga72Sc20", "electron_barrier_eV": -0.0, "hole_barrier_eV": 1.23, "interface_energy_J_per_m2": 0.24, "k_mesh": [4, 4, 1], "largest_force_eV_per_angstrom": 0.035, "relaxation_settled": true, "thickest_mixed_layer_angstrom": 0.1, "contact_atoms": 60, "contact_atoms_over_3.6_angstrom_from_the_semiconductors": 40, "structure_from_the_learned_potential": {"lattice_angstrom": [[8.019, 0.0, 0.0], [0.0, 8.019, 0.0], [-2.012, 2.006, 40.01]], "species": ["Ga", "Ga", "Ga", "Ga", "Ga", "Ga", "Ga", "Ga", "Ga", "Ga", "Ga", "Ga", "Sc", "Sc", "Sc", "Sc", "As", "As", "As", "As", "Sc", "Sc", "Ga", "Ga", "Ga", "Ga", "As", "As", "As", "As", "Ga", "Ga", "Ga", "Ga", "As", "As", "As", "As", "Ga", "Ga", "Ga", "Ga", "As", "As", "As", "As", "Ga", "Ga", "Ga", "Ga", "As", "As", "As", "As", "Ga", "Ga", "Ga", "Ga", "As", "As", "As", "As", "Ga", "Ga", "Ga", "Ga", "As", "As", "As", "As", "Ga", "Ga", "Ga", "Ga", "As", "As", "As", "As", "Ga", "Ga", "Ga", "Ga", "Sc", "Sc", "As", "As", "As", "As", "Sc", "Sc", "Sc", "Sc", "Ga", "Ga", "Ga", "Ga", "Ga", "Ga", "Ga", "Ga", "Ga", "Ga", "Ga", "Ga", "Ga", "Ga", "Ga", "Ga", "Sc", "Sc", "Sc", "Sc", "Ga", "Ga", "Ga", "Ga", "Ga", "Ga", "Ga", "Ga", "Ga", "Ga", "Ga", "Ga", "Sc", "Sc", "Sc", "Sc"], "cartesian_positions_angstrom": [[6.018, 4.009, -15.931], [2.008, 4.009, -15.931], [6.018, 8.018, -15.825], [2.009, 8.018, -15.825], [4.013, 1.984, -15.831], [4.012, 6.029, -15.832], [0.003, 1.984, -15.832], [0.002, 6.029, -15.833], [2.01, 2.037, -13.897], [6.02, 2.037, -13.896], [6.02, 5.978, -13.898], [2.011, 5.978, -13.897], [4.013, 4.006, -13.866], [0.004, 4.006, -13.866], [0.006, 8.015, -13.641], [4.016, 8.015, -13.64], [0.001, 6.03, -11.617], [4.011, 6.03, -11.617], [0.001, 1.984, -11.619], [4.011, 1.984, -11.619], [6.014, 4.008, -11.517], [2.007, 4.007, -11.517], [2.005, 6.172, -9.966], [6.016, 6.173, -9.966], [2.003, 1.835, -9.971], [6.014, 1.835, -9.971], [2.008, 4.001, -8.612], [6.018, 4.001, -8.612], [2.004, 8.015, -8.457], [6.014, 8.015, -8.457], [4.012, 4.007, -7.162], [0.002, 4.007, -7.162], [8.018, -0.002, -7.027], [4.008, -0.002, -7.028], [4.01, 5.983, -5.694], [4.01, 2.03, -5.694], [8.02, 5.983, -5.694], [8.02, 2.03, -5.694], [6.015, 2.005, -4.253], [6.015, 6.015, -4.253], [2.005, 2.005, -4.253], [2.005, 6.015, -4.253], [6.015, 4.01, -2.835], [6.015, 0.0, -2.835], [2.005, 4.01, -2.835], [2.005, 0.0, -2.835], [0.0, 0.0, -1.418], [0.0, 4.01, -1.418], [4.01, 0.0, -1.418], [4.01, 4.01, -1.418], [0.0, 2.005, 0.0], [0.0, 6.015, 0.0], [4.01, 2.005, 0.0], [4.01, 6.015, 0.0], [2.005, 6.015, 1.418], [2.005, 2.005, 1.418], [6.015, 6.015, 1.418], [6.015, 2.005, 1.418], [2.005, 0.0, 2.835], [2.005, 4.01, 2.835], [6.015, 0.0, 2.835], [6.015, 4.01, 2.835], [4.01, 4.01, 4.253], [4.01, 0.0, 4.253], [8.019, 4.01, 4.253], [8.019, 0.0, 4.253], [3.982, 6.014, 5.694], [3.982, 2.005, 5.694], [8.047, 6.014, 5.694], [8.047, 2.005, 5.694], [6.014, 6.017, 7.027], [6.014, 2.007, 7.028], [2.005, 2.007, 7.161], [2.005, 6.016, 7.161], [6.013, 8.021, 8.457], [6.013, 4.011, 8.457], [2.003, 4.011, 8.612], [2.003, 0.001, 8.612], [7.856, 8.018, 9.965], [7.856, 4.011, 9.965], [4.17, 8.025, 9.967], [4.17, 4.018, 9.967], [2.001, 4.01, 11.519], [2.001, 0.006, 11.519], [4.025, 2.011, 11.611], [4.025, 6.021, 11.612], [7.994, 2.006, 11.612], [7.995, 6.016, 11.613], [6.009, 2.009, 13.64], [6.009, 6.018, 13.64], [2.0, 6.017, 13.865], [2.0, 2.007, 13.868], [0.032, 8.022, 13.897], [0.032, 4.012, 13.897], [3.968, 4.012, 13.901], [3.968, 0.003, 13.901], [7.997, 6.019, 15.829], [4.021, 6.019, 15.83], [7.996, 2.01, 15.831], [4.022, 2.009, 15.832], [6.012, 8.02, 15.819], [6.012, 4.011, 15.819], [2.001, 8.02, 15.928], [2.001, 4.011, 15.927], [4.007, 8.02, 17.961], [4.007, 4.009, 17.962], [8.013, 8.02, 17.963], [8.013, 4.009, 17.962], [1.998, 6.014, 17.967], [1.998, 2.004, 17.967], [6.009, 6.014, 17.913], [6.009, 2.004, 17.913], [2.001, 8.024, 20.016], [2.002, 4.002, 20.016], [6.011, 8.024, 19.997], [6.011, 4.002, 19.997], [4.012, 6.016, 19.993], [4.012, 2.006, 20.011], [8.008, 6.016, 19.993], [8.008, 2.006, 20.011], [4.008, 8.02, 22.05], [4.008, 4.006, 22.049], [8.016, 8.02, 22.05], [8.016, 4.006, 22.05], [2.0, 6.012, 22.045], [2.0, 2.003, 22.097], [6.01, 6.012, 22.044], [6.01, 2.003, 22.096]]}, "structure_relaxed_in_r2scan": {"lattice_angstrom": [[8.019, 0.0, 0.0], [0.0, 8.019, 0.0], [-2.014, 2.006, 40.006]], "species": ["Ga", "Ga", "Ga", "Ga", "Ga", "Ga", "Ga", "Ga", "Ga", "Ga", "Ga", "Ga", "Sc", "Sc", "Sc", "Sc", "As", "As", "As", "As", "Sc", "Sc", "Ga", "Ga", "Ga", "Ga", "As", "As", "As", "As", "Ga", "Ga", "Ga", "Ga", "As", "As", "As", "As", "Ga", "Ga", "Ga", "Ga", "As", "As", "As", "As", "Ga", "Ga", "Ga", "Ga", "As", "As", "As", "As", "Ga", "Ga", "Ga", "Ga", "As", "As", "As", "As", "Ga", "Ga", "Ga", "Ga", "As", "As", "As", "As", "Ga", "Ga", "Ga", "Ga", "As", "As", "As", "As", "Ga", "Ga", "Ga", "Ga", "Sc", "Sc", "As", "As", "As", "As", "Sc", "Sc", "Sc", "Sc", "Ga", "Ga", "Ga", "Ga", "Ga", "Ga", "Ga", "Ga", "Ga", "Ga", "Ga", "Ga", "Ga", "Ga", "Ga", "Ga", "Sc", "Sc", "Sc", "Sc", "Ga", "Ga", "Ga", "Ga", "Ga", "Ga", "Ga", "Ga", "Ga", "Ga", "Ga", "Ga", "Sc", "Sc", "Sc", "Sc"], "cartesian_positions_angstrom": [[6.019, 4.008, -15.921], [2.006, 4.008, -15.921], [6.016, 8.018, -15.821], [2.009, 8.018, -15.821], [4.012, 1.974, -15.836], [4.012, 6.044, -15.836], [0.002, 1.976, -15.84], [0.002, 6.042, -15.84], [2.004, 2.026, -13.912], [6.018, 2.026, -13.912], [6.018, 5.991, -13.911], [2.004, 5.991, -13.911], [4.012, 4.009, -13.889], [0.002, 4.009, -13.892], [0.002, 8.018, -13.65], [4.012, 8.018, -13.644], [0.001, 6.029, -11.632], [4.011, 6.028, -11.632], [0.001, 1.989, -11.633], [4.011, 1.99, -11.632], [6.017, 4.009, -11.53], [2.005, 4.009, -11.53], [2.006, 6.176, -9.971], [6.015, 6.176, -9.971], [2.006, 1.84, -9.973], [6.015, 1.84, -9.973], [2.006, 4.007, -8.587], [6.016, 4.007, -8.587], [2.004, 8.018, -8.438], [6.016, 8.018, -8.438], [4.011, 4.009, -7.172], [0.001, 4.009, -7.173], [8.02, -0.001, -7.026], [4.01, -0.001, -7.028], [4.01, 5.983, -5.674], [4.01, 2.035, -5.674], [8.02, 5.982, -5.674], [8.02, 2.036, -5.674], [6.015, 2.005, -4.253], [6.015, 6.015, -4.253], [2.005, 2.005, -4.253], [2.005, 6.015, -4.253], [6.015, 4.01, -2.835], [6.015, 0.0, -2.835], [2.005, 4.01, -2.835], [2.005, 0.0, -2.835], [0.0, 0.0, -1.418], [0.0, 4.01, -1.418], [4.01, 0.0, -1.418], [4.01, 4.01, -1.418], [0.0, 2.005, 0.0], [0.0, 6.015, 0.0], [4.01, 2.005, 0.0], [4.01, 6.015, 0.0], [2.005, 6.015, 1.418], [2.005, 2.005, 1.418], [6.015, 6.015, 1.418], [6.015, 2.005, 1.418], [2.005, 0.0, 2.835], [2.005, 4.01, 2.835], [6.015, 0.0, 2.835], [6.015, 4.01, 2.835], [4.01, 4.01, 4.253], [4.01, 0.0, 4.253], [8.019, 4.01, 4.253], [8.019, 0.0, 4.253], [3.978, 6.015, 5.675], [3.977, 2.005, 5.674], [8.049, 6.015, 5.674], [8.05, 2.005, 5.674], [6.013, 6.016, 7.029], [6.013, 2.006, 7.028], [2.003, 2.006, 7.174], [2.003, 6.015, 7.173], [6.011, 8.021, 8.44], [6.011, 4.01, 8.44], [2.002, 4.01, 8.589], [2.002, 0.001, 8.589], [7.853, 8.02, 9.973], [7.853, 4.012, 9.973], [4.17, 8.022, 9.974], [4.17, 4.014, 9.974], [2.001, 4.01, 11.533], [2.001, 0.004, 11.533], [4.021, 2.008, 11.632], [4.02, 6.018, 11.633], [7.999, 2.006, 11.633], [8.0, 6.016, 11.633], [6.009, 2.007, 13.652], [6.009, 6.016, 13.647], [2.0, 6.016, 13.892], [2.0, 2.007, 13.895], [0.017, 8.023, 13.913], [0.017, 4.009, 13.913], [3.982, 4.01, 13.912], [3.982, 0.004, 13.913], [7.983, 6.016, 15.838], [4.035, 6.016, 15.838], [7.985, 2.006, 15.842], [4.033, 2.007, 15.842], [6.008, 8.02, 15.824], [6.009, 4.013, 15.824], [1.999, 8.023, 15.923], [1.999, 4.011, 15.923], [4.006, 8.023, 17.97], [4.006, 4.01, 17.97], [8.012, 8.023, 17.97], [8.011, 4.01, 17.97], [1.999, 6.016, 17.921], [2.0, 2.006, 17.935], [6.009, 6.016, 17.894], [6.009, 2.007, 17.911], [1.999, 8.023, 20.026], [1.999, 4.008, 20.027], [6.009, 8.022, 20.003], [6.009, 4.01, 20.003], [4.006, 6.016, 19.982], [4.005, 2.006, 20.006], [8.012, 6.016, 19.982], [8.013, 2.006, 20.006], [4.005, 8.022, 22.037], [4.005, 4.008, 22.037], [8.012, 8.022, 22.036], [8.012, 4.008, 22.037], [1.999, 6.016, 22.087], [1.999, 2.006, 22.114], [6.009, 6.016, 22.073], [6.009, 2.006, 22.098]]}}, {"contact_face": "(100)", "contact_strains_percent": [-1.5, -1.5], "area_angstrom2": 80.4, "formula": "As45Ga87Sc23", "electron_barrier_eV": 0.3, "hole_barrier_eV": 0.92, "interface_energy_J_per_m2": 0.41, "rough_electron_barriers_at_the_semiconductors_upper_and_lower_faces_from_the_field_in_its_middle_eV": [0.17, 0.43], "k_mesh": [4, 4, 1], "largest_force_eV_per_angstrom": 0.073, "relaxation_settled": true, "thickest_mixed_layer_angstrom": 2.6, "contact_atoms": 70, "contact_atoms_over_3.6_angstrom_from_the_semiconductors": 45, "structure_from_the_learned_potential": {"lattice_angstrom": [[4.01, 8.019, 0.0], [-8.019, 4.01, 0.0], [-3.836, 1.554, 39.42]], "species": ["Ga", "Ga", "Ga", "Ga", "Ga", "Ga", "Ga", "Ga", "Ga", "Ga", "Sc", "Ga", "Sc", "Ga", "Sc", "Sc", "As", "Sc", "As", "As", "As", "As", "Sc", "Ga", "Ga", "Ga", "Ga", "Ga", "As", "As", "As", "As", "As", "Ga", "Ga", "Ga", "Ga", "Ga", "As", "As", "As", "As", "As", "Ga", "Ga", "Ga", "Ga", "Ga", "As", "As", "As", "As", "As", "Ga", "Ga", "Ga", "Ga", "Ga", "As", "As", "As", "As", "As", "Ga", "Ga", "Ga", "Ga", "Ga", "As", "As", "As", "As", "As", "Ga", "Ga", "Ga", "Ga", "Ga", "As", "As", "As", "As", "As", "Ga", "Ga", "Ga", "Ga", "Ga", "As", "As", "As", "As", "As", "Ga", "Ga", "Ga", "Ga", "Ga", "As", "As", "As", "Sc", "Sc", "As", "As", "Ga", "Sc", "Sc", "Sc", "Sc", "Sc", "Ga", "Ga", "Ga", "Ga", "Ga", "Ga", "Ga", "Ga", "Ga", "Ga", "Ga", "Ga", "Ga", "Ga", "Sc", "Sc", "Sc", "Sc", "Sc", "Ga", "Ga", "Ga", "Ga", "Ga", "Ga", "Ga", "Ga", "Ga", "Ga", "Ga", "Ga", "Ga", "Ga", "Ga", "Sc", "Sc", "Sc", "Sc", "Sc", "Ga", "Ga", "Ga", "Ga", "Ga"], "cartesian_positions_angstrom": [[-2.451, 2.513, -15.216], [-5.202, 2.934, -15.181], [0.803, 5.054, -15.169], [0.383, 2.158, -15.12], [1.164, 7.742, -15.14], [-4.065, 11.346, -15.099], [-1.479, 8.245, -15.079], [-4.414, 8.622, -15.066], [-4.789, 5.813, -15.04], [-2.036, 5.461, -15.039], [-1.391, 0.904, -13.073], [-3.038, 7.181, -13.085], [-3.63, 3.942, -13.071], [-6.477, 4.602, -13.072], [-6.146, 7.498, -13.03], [-2.718, 9.894, -12.981], [-0.884, 4.042, -13.013], [-0.104, 6.72, -12.758], [2.523, 6.039, -12.034], [0.196, 9.528, -11.73], [-4.138, 5.818, -11.219], [0.143, 2.071, -11.223], [-4.02, 8.325, -10.399], [-1.867, 10.062, -10.273], [-1.563, 6.042, -10.144], [1.231, 6.146, -9.963], [-2.085, 1.958, -9.968], [-6.082, 5.913, -9.643], [-2.0, 4.05, -8.649], [-1.966, 8.051, -8.586], [1.973, 8.002, -8.508], [1.975, 4.096, -8.503], [-5.946, 3.829, -8.488], [-3.943, 4.024, -7.114], [-4.001, 11.96, -7.116], [-0.086, 3.984, -7.096], [0.009, 8.062, -7.06], [-3.962, 8.042, -7.074], [-4.002, 2.037, -5.663], [-4.004, 6.018, -5.693], [-4.009, 10.016, -5.652], [0.004, 1.967, -5.704], [-0.014, 6.009, -5.693], [2.005, 6.015, -4.253], [-2.005, 2.005, -4.253], [-2.005, 6.015, -4.253], [-2.005, 10.024, -4.253], [-6.015, 6.015, -4.253], [2.005, 8.019, -2.835], [-2.005, 4.01, -2.835], [-2.005, 8.019, -2.835], [-6.015, 4.01, -2.835], [2.005, 4.01, -2.835], [-4.01, 8.019, -1.418], [4.01, 8.019, -1.418], [0.0, 4.01, -1.418], [0.0, 8.019, -1.418], [-4.01, 4.01, -1.418], [-4.01, 10.024, 0.0], [0.0, 2.005, 0.0], [0.0, 6.015, 0.0], [-4.01, 2.005, 0.0], [-4.01, 6.015, 0.0], [-2.005, 6.015, 1.418], [-2.005, 10.024, 1.418], [-6.015, 6.015, 1.418], [2.005, 6.015, 1.418], [-2.005, 2.005, 1.418], [-2.005, 8.019, 2.835], [-6.015, 4.01, 2.835], [2.005, 4.01, 2.835], [2.005, 8.019, 2.835], [-2.005, 4.01, 2.835], [0.0, 4.01, 4.253], [0.0, 8.019, 4.253], [-4.01, 4.01, 4.253], [-4.01, 8.019, 4.253], [0.0, 0.0, 4.253], [0.003, 6.011, 5.676], [-4.003, 2.006, 5.686], [-4.039, 6.017, 5.691], [-3.991, 10.024, 5.691], [-0.006, 2.005, 5.695], [-2.015, 6.016, 7.055], [2.011, 6.017, 7.074], [-2.008, 2.01, 7.107], [-1.982, 10.097, 7.108], [-6.04, 5.956, 7.131], [-1.888, 8.043, 8.46], [1.898, 3.996, 8.498], [2.154, 7.994, 8.519], [-2.179, 4.05, 8.513], [-6.017, 4.004, 8.645], [-3.984, 8.045, 9.692], [0.228, 8.031, 9.903], [-0.275, 3.986, 9.909], [-3.966, 11.969, 10.131], [-4.069, 4.077, 10.151], [-0.062, 2.03, 11.414], [-0.023, 6.03, 11.46], [0.035, 9.997, 11.486], [1.893, 4.029, 11.548], [-1.927, 8.003, 11.579], [-4.012, 9.843, 11.545], [-3.983, 6.2, 11.568], [-2.149, 2.19, 13.368], [-1.812, 5.128, 13.662], [1.309, 7.242, 13.75], [-1.148, 10.559, 13.892], [0.572, 1.73, 13.982], [-4.202, 8.169, 14.001], [-4.65, 5.276, 14.097], [-3.925, 11.036, 14.17], [1.014, 4.449, 14.199], [-1.445, 7.829, 14.278], [-3.379, 3.694, 15.902], [0.224, 9.005, 15.932], [-0.685, 3.366, 15.961], [-1.136, 0.59, 15.975], [-0.238, 6.142, 15.975], [-3.056, 6.513, 16.014], [2.537, 5.762, 16.03], [-5.825, 6.934, 16.067], [-2.676, 9.388, 16.078], [-6.252, 4.142, 16.08], [-5.032, 2.526, 18.102], [0.544, 1.752, 18.11], [-1.842, 4.938, 18.08], [-4.264, 8.145, 18.127], [1.335, 7.36, 18.092], [-1.446, 7.757, 18.1], [-3.87, 10.98, 18.127], [-2.243, 2.144, 18.119], [-4.644, 5.316, 18.12], [0.945, 4.534, 18.116], [-2.649, 9.357, 20.149], [-1.054, 0.542, 20.167], [-3.456, 3.759, 20.173], [-5.862, 6.933, 20.17], [-0.244, 6.135, 20.147], [0.167, 8.959, 20.161], [-6.272, 4.131, 20.152], [-0.655, 3.345, 20.181], [-3.036, 6.543, 20.148], [2.569, 5.76, 20.166], [-5.028, 2.53, 22.192], [0.572, 1.761, 22.217], [-1.845, 4.937, 22.234], [-4.29, 8.121, 22.182], [1.345, 7.335, 22.196], [-1.467, 7.766, 22.215], [-3.84, 10.934, 22.235], [-2.236, 2.105, 22.332], [-4.657, 5.335, 22.285], [0.952, 4.578, 22.334]]}, "structure_relaxed_in_r2scan": {"lattice_angstrom": [[4.01, 8.019, 0.0], [-8.019, 4.01, 0.0], [-3.796, 1.578, 39.411]], "species": ["Ga", "Ga", "Ga", "Ga", "Ga", "Ga", "Ga", "Ga", "Ga", "Ga", "Sc", "Ga", "Sc", "Ga", "Sc", "Sc", "As", "Sc", "As", "As", "As", "As", "Sc", "Ga", "Ga", "Ga", "Ga", "Ga", "As", "As", "As", "As", "As", "Ga", "Ga", "Ga", "Ga", "Ga", "As", "As", "As", "As", "As", "Ga", "Ga", "Ga", "Ga", "Ga", "As", "As", "As", "As", "As", "Ga", "Ga", "Ga", "Ga", "Ga", "As", "As", "As", "As", "As", "Ga", "Ga", "Ga", "Ga", "Ga", "As", "As", "As", "As", "As", "Ga", "Ga", "Ga", "Ga", "Ga", "As", "As", "As", "As", "As", "Ga", "Ga", "Ga", "Ga", "Ga", "As", "As", "As", "As", "As", "Ga", "Ga", "Ga", "Ga", "Ga", "As", "As", "As", "Sc", "Sc", "As", "As", "Ga", "Sc", "Sc", "Sc", "Sc", "Sc", "Ga", "Ga", "Ga", "Ga", "Ga", "Ga", "Ga", "Ga", "Ga", "Ga", "Ga", "Ga", "Ga", "Ga", "Sc", "Sc", "Sc", "Sc", "Sc", "Ga", "Ga", "Ga", "Ga", "Ga", "Ga", "Ga", "Ga", "Ga", "Ga", "Ga", "Ga", "Ga", "Ga", "Ga", "Sc", "Sc", "Sc", "Sc", "Sc", "Ga", "Ga", "Ga", "Ga", "Ga"], "cartesian_positions_angstrom": [[-2.501, 2.502, -15.187], [-5.281, 2.942, -15.156], [0.8, 5.087, -15.176], [0.34, 2.167, -15.114], [1.154, 7.745, -15.076], [-4.08, 11.406, -15.072], [-1.516, 8.205, -15.056], [-4.465, 8.59, -15.078], [-4.858, 5.816, -15.013], [-2.038, 5.471, -15.037], [-1.396, 0.98, -13.071], [-3.171, 7.167, -13.117], [-3.693, 3.941, -13.119], [-6.482, 4.583, -13.013], [-6.252, 7.544, -13.051], [-2.791, 9.885, -13.029], [-0.937, 4.098, -13.039], [-0.107, 6.776, -12.776], [2.492, 6.064, -12.013], [0.195, 9.555, -11.705], [-3.989, 5.763, -11.147], [0.212, 2.062, -11.197], [-4.011, 8.315, -10.431], [-1.885, 10.102, -10.31], [-1.509, 6.068, -10.064], [1.252, 6.112, -9.924], [-2.057, 1.964, -9.983], [-6.006, 5.904, -9.659], [-1.975, 4.037, -8.617], [-1.966, 8.068, -8.553], [1.985, 8.012, -8.503], [1.994, 4.078, -8.478], [-5.937, 3.826, -8.473], [-3.935, 4.008, -7.109], [-3.993, 11.958, -7.123], [-0.068, 3.972, -7.081], [0.023, 8.077, -7.063], [-3.962, 8.03, -7.074], [-3.999, 2.035, -5.641], [-4.005, 6.01, -5.681], [-4.006, 10.012, -5.648], [0.008, 1.958, -5.687], [-0.01, 6.016, -5.686], [2.005, 6.015, -4.253], [-2.005, 2.005, -4.253], [-2.005, 6.015, -4.253], [-2.005, 10.024, -4.253], [-6.015, 6.015, -4.253], [2.005, 8.019, -2.835], [-2.005, 4.01, -2.835], [-2.005, 8.019, -2.835], [-6.015, 4.01, -2.835], [2.005, 4.01, -2.835], [-4.01, 8.019, -1.418], [4.01, 8.019, -1.418], [0.0, 4.01, -1.418], [0.0, 8.019, -1.418], [-4.01, 4.01, -1.418], [-4.01, 10.024, 0.0], [0.0, 2.005, 0.0], [0.0, 6.015, 0.0], [-4.01, 2.005, 0.0], [-4.01, 6.015, 0.0], [-2.005, 6.015, 1.418], [-2.005, 10.024, 1.418], [-6.015, 6.015, 1.418], [2.005, 6.015, 1.418], [-2.005, 2.005, 1.418], [-2.005, 8.019, 2.835], [-6.015, 4.01, 2.835], [2.005, 4.01, 2.835], [2.005, 8.019, 2.835], [-2.005, 4.01, 2.835], [0.0, 4.01, 4.253], [0.0, 8.019, 4.253], [-4.01, 4.01, 4.253], [-4.01, 8.019, 4.253], [0.0, 0.0, 4.253], [0.002, 6.012, 5.661], [-3.998, 2.004, 5.669], [-4.045, 6.015, 5.68], [-3.99, 10.024, 5.68], [-0.013, 2.003, 5.676], [-2.017, 6.017, 7.052], [2.009, 6.014, 7.074], [-2.01, 2.005, 7.112], [-1.974, 10.084, 7.102], [-6.054, 5.95, 7.125], [-1.896, 8.036, 8.435], [1.887, 3.989, 8.47], [2.147, 7.989, 8.514], [-2.179, 4.049, 8.497], [-6.022, 3.995, 8.613], [-3.997, 8.025, 9.658], [0.213, 8.017, 9.897], [-0.267, 3.986, 9.895], [-3.964, 11.967, 10.128], [-4.074, 4.069, 10.134], [-0.039, 2.025, 11.4], [-0.03, 6.021, 11.503], [0.022, 10.0, 11.458], [1.899, 4.017, 11.545], [-1.941, 8.009, 11.568], [-4.032, 9.826, 11.517], [-3.974, 6.188, 11.557], [-2.179, 2.192, 13.414], [-1.836, 5.111, 13.728], [1.353, 7.28, 13.803], [-1.099, 10.556, 13.932], [0.546, 1.756, 14.014], [-4.191, 8.181, 14.001], [-4.686, 5.284, 14.09], [-3.869, 11.058, 14.134], [1.001, 4.494, 14.174], [-1.415, 7.826, 14.258], [-3.396, 3.708, 15.909], [0.25, 9.03, 15.911], [-0.701, 3.354, 15.954], [-1.097, 0.592, 15.993], [-0.236, 6.138, 15.974], [-3.059, 6.512, 15.996], [2.573, 5.786, 16.012], [-5.842, 6.936, 16.055], [-2.648, 9.394, 16.055], [-6.268, 4.15, 16.07], [-5.044, 2.539, 18.104], [0.551, 1.76, 18.129], [-1.856, 4.935, 18.084], [-4.261, 8.153, 18.1], [1.352, 7.377, 18.078], [-1.447, 7.76, 18.069], [-3.872, 10.992, 18.126], [-2.253, 2.15, 18.166], [-4.652, 5.331, 18.087], [0.944, 4.554, 18.076], [-2.637, 9.362, 20.14], [-1.058, 0.547, 20.176], [-3.453, 3.752, 20.181], [-5.868, 6.942, 20.192], [-0.241, 6.153, 20.145], [0.173, 8.96, 20.17], [-6.252, 4.14, 20.164], [-0.657, 3.34, 20.204], [-3.043, 6.548, 20.146], [2.551, 5.755, 20.151], [-5.051, 2.543, 22.188], [0.564, 1.755, 22.222], [-1.849, 4.953, 22.211], [-4.25, 8.142, 22.156], [1.347, 7.336, 22.216], [-1.449, 7.776, 22.198], [-3.842, 10.955, 22.194], [-2.237, 2.133, 22.334], [-4.661, 5.357, 22.328], [0.964, 4.557, 22.345]]}}], "notes_on_the_results": {"notes": ["at electron barriers under 0.23 eV the Fermi level is inside r²SCAN's own conduction band, whose electrons may hold the barrier up", "in 1 of its 2 cells the two crystals have mixed, so the interface isn't abrupt: the barrier there is that of the mixed layer found, and not of the contact's own crystal and face, and the interface energy includes the heat of that reaction, as far as this thin cell and short search let it go", "the search could add or remove atoms at the chemical potentials given, as if from a reservoir, and the interface energy includes what that gained; had the two crystals been their only source, with pure elements left over, the same cells would give 1.31 J/m², or less if those elements reacted in turn", "the calculated gap is 0.2 to 0.4 eV narrower than the measured one"]}, "run_times": ["structure search with the learned potential PET-MAD, 2 runs (128 to 155 atoms): 596 to 711 s each on 16 vCPUs (AMD EPYC).", "r²SCAN relaxation in our DFT code, 2 runs (128 to 155 atoms): 117 to 198 s each on 16 vCPUs (AMD EPYC, Intel Xeon).", "r²SCAN single point in our DFT code (128 atoms): 1,508 s on 16 vCPUs (Intel Xeon).", "r²SCAN single point in our DFT code (155 atoms): 137 s on 60 vCPUs (AMD EPYC)."]}